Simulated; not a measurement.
{"formula": "Cs2IrOCl5", "space_group": "Cmcm", "property": "altermagnetism and spin splitting", "method": {"name": "r²SCAN+rVV10", "program": "dft", "known_error": "Its classing of a given order agreed with a second analysis for all 137 antiferromagnets in our tests, so it is as sure as the calculated order and structure."}, "notes": ["These values belong to the calculated collinear order, which may well not be the real one, and another order would have others.", "The values leave out spin–orbit coupling.", "The remaining notes are on the crystal's structure and ground state.", "Without a U, the gap in r²SCAN+rVV10 of a compound with moments on an open d shell can be several times too narrow.", "The magnetic orders were compared without spin–orbit coupling, which is strong on Ir, and can change which is lowest.", "r²SCAN+rVV10 can choose the wrong magnetic order, or give one to a crystal that really has none."], "caution": "The crystal's structure or ground state is in some doubt; see the notes after the results.", "structure": {"cell": {"a": 7.086, "b": 16.304, "c": 8.526}, "sites": [["Cs", "4c", 0, 0.0316, 0.25], ["Cs", "4c", 0, 0.7255, 0.25], ["Ir", "4c", 0, 0.3896, 0.25], ["O", "4c", 0, 0.4987, 0.25], ["Cl", "4c", 0, 0.2419, 0.25], ["Cl", "16h", 0.2351, 0.3832, 0.0554]], "relaxed_in": "r²SCAN+rVV10", "starting_structure": "a calculated one from the Materials Project"}, "values": {"is_altermagnet": false, "largest_spin_moment_within_a_sphere_μB": 0.79}, "ground_state": {"method": "r²SCAN+rVV10", "program": "dft", "energy_above_hull_meV_per_atom": 34, "magnetic_order": "antiferromagnetic"}, "notes_on_the_results": {"notes": ["In the calculated order, spins are opposed in all of the Ir–Ir pairs at 5.58 Å and in all at 7.09 Å. The real crystal's pattern can be another.", "It isn't an altermagnet, since a translation takes one spin's atoms to the other's, which makes the two spins' bands the same at every k-point. None of the orders that were searched is one.", "The remaining notes are on the crystal's structure and ground state.", "By the formula's charges, its Ir has four 5d electrons, and in an octahedron spin–orbit coupling usually leaves such an ion with no moment (J = 0). So the real crystal may well have no moments on Ir, and no order of them. In our tests K₂OsBr₆ and Ba₂YIrO₆ kept their moments even with the coupling, though both are really non-magnetic (Warzanowski et al., doi:10.1103/PhysRevB.108.125120, 2023; and Hammerath et al., arXiv:1707.06027, 2017)."]}}